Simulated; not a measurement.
{"formula": "Sc4Co3Pd", "space_group": "P4/mmm", "property": "magnetic moments under pressure", "method": {"name": "r²SCAN, from cells of slightly less and more volume with the shape and atoms relaxed, at 0 K", "program": "dft", "known_error": "In our tests of r²SCAN on three strongly magnetic metals, the net moment's fall with pressure was within 12% of the measured one in two of them, but three times too small in YFe₂, and in 29 crystals whose d ln m/d ln V was 1 or more, another meta-GGA found no magnetic order in half, and typically differed by a factor of two in the rest."}, "notes": ["The remaining notes are on the crystal's structure and ground state.", "r²SCAN puts the magnetic metals Cr, Fe and Co too low in energy beside many of their compounds, so one that has been made can seem unstable, most of all where that element is among its competing phases.", "r²SCAN can give a metal moments that are too large, or that the real one lacks, and can choose the wrong order."], "values": {"log_moment_slope_with_log_volume": 1.69, "hydrostatic_bulk_modulus_GPa": 104}, "structure": {"cell": {"a": 4.508, "c": 6.39}, "sites": [["Sc", "4i", 0, 0.5, 0.2415], ["Co", "1a", 0, 0, 0], ["Co", "1b", 0, 0, 0.5], ["Co", "1c", 0.5, 0.5, 0], ["Pd", "1d", 0.5, 0.5, 0.5]], "relaxed_in": "r²SCAN", "starting_structure": "a calculated one from the Alexandria database"}, "ground_state": {"method": "r²SCAN", "program": "dft", "energy_above_hull_meV_per_atom": 15, "magnetic_order": "ferromagnetic"}, "notes_on_the_results": {"notes": ["With 2% less and more volume (steps of 0.02 in ln V), and the shape and atoms relaxed, in the same magnetic order, the pressure changes by +2.17 and −2.00 GPa, which is a bulk modulus of 104 GPa. Each 1% of volume changes a by 0.33% and c by 0.35%.", "The integral of the spin density's size, which is 0.87 μB per atom, changes by −3.43% when squeezed and by +3.34% when stretched, so d ln m/d ln V is 1.69. The net moment changes by +0.009 and −0.010 μB per formula unit."]}, "run_times": {"this_property": ["r²SCAN relaxation in a fixed cell, 5 runs (8 atoms, 640 k-points, spin-polarised): from 11 s (1 step) to 25 s (3 steps) on 16 vCPUs (Intel Xeon), summing to 83 s."]}}